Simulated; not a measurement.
{"material": "amorphous SiO₂/largely crystalline HfO₂ with an oxide layer of 50% Bi and 50% La", "family": "dipole layers between amorphous silica and largely crystalline hafnia", "design": {"dopant": "La", "codopant": "Bi", "share": 50}, "added_cations_1e14_per_cm2": {"Bi": 3.63, "La": 3.63}, "method": "Learned potentials made this structure. NEP89 quenched the two films, and PET-MAD relaxed them, and then, with every mass set to 25 u, melted the middle of the stack at 5000 K, held it at 3200 K for 4.5 ps, cooled it to 1400 K in 9 ps and then to 100 K, and relaxed it. r²SCAN at 500 eV (PAW, Γ point, dipole correction) then relaxed it for up to 12 steps, towards 0.12 eV/Å. Atoms tagged 0 stayed where the potentials put them, and those tagged 2 moved as one body. The undoped stacks' and crystalline oxides' values were calculated beforehand in the DFT code, with the same PAW files. A threshold shift is the vacuum step of a blank, which is the same stack with a layer of HfO₂, less this stack's.", "check_against_measurements": "This method missed its check: for six elements, differences between mean shifts were 0.32 V off, where 0.25 was allowed and predicting no change gives 0.44. That supports a large change's direction, and not its size. The other quantities are unchecked. No measured shift was compared for Bi.", "limits": "There is no silicon channel, gate metal or fixed charge, and the layer was put at the interface by hand. The potentials have no explicit long-range electrostatics. PET-MAD's energies favour large dipoles more than r²SCAN's do, so it probably exaggerates differences between layers. The slab's free faces can set its gap. The melt's height is fixed by an assumed volume for each oxide, which the added thickness mostly repeats.", "note": "This is one small glass. Its step scatters from glass to glass by 0.6 to 1.2 V, depending on the layer, so only the mean of many is a prediction. A state's shares are as the DFT code divides it among the atoms, and another division would give other shares.", "zero_of_the_shifts": "The blank only adds HfO₂ to HfO₂, which should shift nothing, yet its vacuum step lies 0.26 ± 0.05 V from that of the stack with no layer, for an unknown cause. So the zero of these shifts is unsure by about that much, and those from the blank were mostly more negative than the measured ones.", "threshold_shift_of_all_cells_V": {"mean": -0.727, "standard_error": 0.077, "cells": 128, "mean_from_the_stack_with_no_layer": -0.463}, "r2SCAN": {"vacuum_step_hafnia_less_silica_eV": -1.539, "slab_gap_eV": 3.955, "highest_filled_state_shares": {"O": 0.84, "Si": 0.02, "Hf": 0.01, "La": 0.03, "Bi": 0.1}, "lowest_empty_state_shares": {"O": 0.39, "Si": 0.0, "Hf": 0.61, "La": 0.0, "Bi": 0.0}, "threshold_shift_V": -0.283, "largest_force_left_eV_per_angstrom": 0.109, "dopants": {"Bi": {"effective_coordination_number": 3.98, "oxygen_bond_angstrom": 2.226, "share_of_its_oxygens_on_Si": 0.47, "share_of_its_oxygens_on_Hf": 0.4}, "La": {"effective_coordination_number": 4.44, "oxygen_bond_angstrom": 2.379, "share_of_its_oxygens_on_Si": 0.45, "share_of_its_oxygens_on_Hf": 0.45}}, "Si_O_Si_bridges": 39, "oxygens_on_one_Si": 18, "O_O_bonds": 0}, "structure_from_the_learned_potentials": {"cell_angstrom": [10.5, 10.5, 30.0], "elements": "O O Si O O O O O O Si Si Si Si O O Si O Si O O O Si Si O O Si O O Si O O O O Si O Si Si O O Si O O O O O O O O Si O O O Si O O O O Si Si Si Si O Si Si O O O O O Si O O Hf O O Hf O Hf Hf O O O Hf Hf O O Hf O Hf O Hf O O O Hf O Hf O O O O O Hf O O O O O O O O O O O O O O O O Hf O O Hf Hf O O O Hf O O Hf Hf O O O Hf O O Hf Hf O Hf Hf Hf O La La Bi O O Bi O O O O Bi O Bi O O La La O O", "tags": "11001001010010001110111011101010100111100110100101100101011000010011101021212121212121112222221211111221222211121111211111121122221122221221212211111111111111111111", "positions_angstrom": [[8.428, 1.81, 12.3], [6.735, 10.168, 9.999], [0.344, 5.976, 6.392], [9.718, 9.804, 5.58], [4.275, 1.947, 10.307], [4.152, 6.838, 8.078], [7.251, 0.693, 5.464], [9.017, 4.21, 11.175], [0.529, 8.757, 7.699], [9.512, 8.656, 11.395], [0.458, 9.596, 9.071], [3.5, 6.407, 6.651], [3.793, 7.488, 16.026], [6.832, 5.11, 6.942], [0.654, 3.058, 8.123], [5.507, 4.121, 6.81], [9.613, 9.273, 9.91], [9.723, 5.027, 15.181], [7.912, 5.688, 9.321], [6.113, 8.684, 8.084], [1.324, 2.567, 10.582], [5.224, 3.247, 9.912], [8.326, 5.689, 10.897], [4.323, 5.068, 6.195], [9.76, 3.874, 17.783], [1.973, 9.137, 11.489], [0.351, 3.858, 15.204], [5.189, 3.599, 8.318], [0.356, 2.099, 9.398], [5.562, 2.706, 5.938], [4.65, 4.521, 10.66], [8.28, 10.356, 7.668], [8.538, 9.588, 12.282], [6.818, 10.139, 8.351], [4.544, 0.043, 5.548], [3.797, 1.187, 11.67], [10.392, 0.435, 15.664], [7.05, 5.688, 11.862], [0.461, 8.882, 12.133], [5.759, 1.071, 6.101], [3.595, 9.379, 7.699], [3.36, 2.294, 12.816], [6.789, 2.878, 10.388], [9.48, 6.137, 7.321], [1.712, 8.98, 9.903], [8.721, 3.647, 7.672], [3.735, 7.748, 5.689], [4.546, 8.634, 10.11], [0.486, 8.895, 6.065], [9.298, 2.018, 9.872], [9.197, 7.056, 11.258], [1.92, 6.02, 6.869], [4.563, 8.34, 8.503], [5.336, 5.27, 13.86], [1.916, 9.595, 5.62], [4.129, 6.473, 17.273], [0.292, 7.362, 5.495], [5.703, 9.44, 11.083], [8.523, 0.443, 13.202], [8.717, 0.44, 6.196], [3.476, 9.358, 6.07], [0.119, 4.393, 5.913], [10.071, 3.192, 6.907], [8.304, 2.727, 10.934], [9.642, 1.796, 6.195], [0.574, 0.648, 8.695], [2.496, 0.163, 11.665], [5.024, 0.146, 11.97], [6.123, 8.266, 12.064], [8.234, 5.179, 7.809], [10.146, 6.31, 16.126], [5.866, 0.78, 7.698], [6.643, 5.948, 23.009], [2.216, 5.046, 12.744], [4.894, 7.061, 22.718], [5.121, 7.996, 20.782], [6.642, 4.575, 24.481], [3.034, 5.264, 18.462], [1.396, 3.284, 24.109], [6.579, 1.143, 20.964], [3.145, 4.575, 24.48], [5.118, 7.976, 15.167], [8.395, 8.534, 24.105], [0.733, 2.817, 16.933], [1.397, 9.79, 22.522], [6.879, 9.029, 20.637], [8.295, 2.387, 20.588], [10.217, 1.097, 20.892], [3.143, 5.948, 23.006], [3.144, 9.825, 24.481], [10.144, 0.701, 23.005], [10.144, 4.578, 24.482], [3.144, 2.134, 24.536], [6.644, 7.384, 24.534], [1.361, 7.782, 20.45], [1.396, 4.539, 22.525], [10.288, 5.142, 19.248], [1.276, 1.72, 18.69], [7.856, 8.137, 15.692], [6.929, 3.476, 19.748], [3.081, 8.844, 16.497], [8.392, 4.539, 22.526], [8.395, 3.284, 24.109], [10.112, 6.33, 20.931], [10.144, 2.136, 24.533], [3.143, 7.384, 24.531], [4.894, 1.813, 22.718], [10.144, 7.387, 24.533], [5.506, 3.108, 16.129], [1.294, 6.602, 18.812], [1.384, 1.097, 15.894], [8.393, 9.789, 22.521], [8.219, 1.203, 18.964], [4.788, 9.176, 19.222], [3.258, 6.994, 20.803], [10.021, 8.762, 20.489], [8.394, 7.064, 22.717], [3.167, 1.764, 20.883], [8.848, 6.525, 18.629], [6.44, 9.437, 15.375], [6.549, 6.561, 20.842], [5.138, 1.412, 18.814], [6.568, 10.352, 19.096], [6.644, 0.698, 23.008], [9.508, 1.523, 16.504], [4.32, 4.249, 19.478], [10.144, 9.827, 24.475], [1.395, 8.534, 24.105], [4.894, 9.786, 22.524], [1.396, 1.816, 22.718], [8.349, 7.636, 20.289], [1.311, 2.527, 20.551], [4.895, 4.537, 22.523], [6.645, 2.134, 24.534], [6.645, 9.825, 24.48], [4.895, 8.532, 24.107], [8.218, 8.957, 18.522], [8.394, 1.815, 22.717], [3.144, 0.698, 23.009], [5.035, 2.64, 20.336], [1.394, 7.064, 22.716], [9.228, 7.861, 17.011], [10.143, 5.95, 23.009], [4.895, 3.283, 24.107], [7.261, 0.304, 14.189], [3.226, 0.019, 17.96], [4.61, 6.343, 11.839], [7.238, 6.136, 13.994], [1.833, 9.412, 19.456], [1.63, 4.262, 19.633], [10.218, 10.402, 19.037], [9.908, 3.582, 20.503], [2.458, 3.971, 17.047], [10.31, 9.462, 16.395], [8.154, 4.599, 15.458], [1.338, 6.786, 13.645], [9.706, 5.624, 13.666], [1.314, 3.108, 12.603], [2.779, 7.956, 12.23], [9.905, 0.447, 14.097], [3.922, 3.97, 15.006], [7.376, 2.88, 17.151], [2.939, 6.484, 15.031], [6.215, 10.338, 17.035]]}, "structure_after_r2SCAN": {"cell_angstrom": [10.5, 10.5, 30.0], "elements": "O O Si O O O O O O Si Si Si Si O O Si O Si O O O Si Si O O Si O O Si O O O O Si O Si Si O O Si O O O O O O O O Si O O O Si O O O O Si Si Si Si O Si Si O O O O O Si O O Hf O O Hf O Hf Hf O O O Hf Hf O O Hf O Hf O Hf O O O Hf O Hf O O O O O Hf O O O O O O O O O O O O O O O O Hf O O Hf Hf O O O Hf O O Hf Hf O O O Hf O O Hf Hf O Hf Hf Hf O La La Bi O O Bi O O O O Bi O Bi O O La La O O", "tags": "11001001010010001110111011101010100111100110100101100101011000010011101021212121212121112222221211111221222211121111211111121122221122221221212211111111111111111111", "positions_angstrom": [[8.426, 1.864, 12.279], [6.727, 10.187, 9.996], [0.344, 5.976, 6.392], [9.718, 9.804, 5.58], [4.266, 1.956, 10.295], [4.152, 6.838, 8.078], [7.251, 0.693, 5.464], [9.022, 4.238, 11.133], [0.529, 8.757, 7.699], [9.497, 8.685, 11.388], [0.458, 9.596, 9.071], [3.5, 6.407, 6.651], [3.759, 7.572, 16.0], [6.832, 5.11, 6.942], [0.654, 3.058, 8.123], [5.507, 4.121, 6.81], [9.608, 9.284, 9.899], [9.732, 5.082, 15.097], [7.905, 5.709, 9.308], [6.113, 8.684, 8.084], [1.33, 2.582, 10.574], [5.227, 3.246, 9.907], [8.322, 5.714, 10.881], [4.323, 5.068, 6.195], [9.81, 3.967, 17.747], [1.958, 9.169, 11.491], [0.388, 3.939, 15.16], [5.189, 3.599, 8.318], [0.362, 2.1, 9.394], [5.562, 2.706, 5.938], [4.666, 4.512, 10.678], [8.28, 10.356, 7.668], [8.539, 9.635, 12.274], [6.818, 10.139, 8.351], [4.544, 0.043, 5.548], [3.773, 1.215, 11.661], [10.41, 0.521, 15.602], [7.047, 5.696, 11.847], [0.447, 8.91, 12.127], [5.759, 1.071, 6.101], [3.595, 9.379, 7.699], [3.334, 2.329, 12.804], [6.792, 2.88, 10.36], [9.48, 6.137, 7.321], [1.71, 8.986, 9.906], [8.721, 3.647, 7.672], [3.735, 7.748, 5.689], [4.547, 8.645, 10.108], [0.486, 8.895, 6.065], [9.302, 2.028, 9.857], [9.171, 7.09, 11.249], [1.92, 6.02, 6.869], [4.563, 8.34, 8.503], [5.328, 5.409, 13.833], [1.916, 9.595, 5.62], [4.181, 6.586, 17.247], [0.292, 7.362, 5.495], [5.695, 9.47, 11.081], [8.54, 0.502, 13.174], [8.717, 0.44, 6.196], [3.476, 9.358, 6.07], [0.119, 4.393, 5.913], [10.071, 3.192, 6.907], [8.308, 2.754, 10.903], [9.642, 1.796, 6.195], [0.574, 0.648, 8.695], [2.471, 0.196, 11.663], [4.999, 0.169, 11.964], [6.137, 8.3, 12.058], [8.234, 5.179, 7.809], [10.109, 6.391, 16.033], [5.866, 0.78, 7.698], [6.682, 6.181, 22.963], [2.231, 5.083, 12.733], [4.933, 7.295, 22.672], [5.155, 8.142, 20.724], [6.681, 4.808, 24.435], [3.058, 5.346, 18.368], [1.435, 3.518, 24.063], [6.617, 1.304, 20.915], [3.184, 4.809, 24.434], [5.036, 8.121, 15.113], [8.433, 8.768, 24.059], [0.767, 2.906, 16.889], [1.436, 10.023, 22.476], [6.909, 9.179, 20.604], [8.333, 2.516, 20.516], [10.253, 1.24, 20.832], [3.182, 6.181, 22.961], [3.182, 10.058, 24.435], [10.183, 0.935, 22.959], [10.183, 4.811, 24.436], [3.183, 2.368, 24.49], [6.683, 7.618, 24.488], [1.396, 7.888, 20.381], [1.434, 4.772, 22.479], [10.312, 5.254, 19.21], [1.322, 1.818, 18.641], [7.777, 8.179, 15.708], [6.972, 3.607, 19.691], [3.002, 8.893, 16.504], [8.431, 4.773, 22.48], [8.433, 3.517, 24.063], [10.155, 6.478, 20.876], [10.183, 2.37, 24.487], [3.182, 7.617, 24.486], [4.933, 2.046, 22.673], [10.183, 7.62, 24.487], [5.523, 3.123, 16.006], [1.331, 6.695, 18.752], [1.404, 1.168, 15.851], [8.431, 10.022, 22.475], [8.249, 1.309, 18.907], [4.821, 9.32, 19.177], [3.287, 7.135, 20.785], [10.052, 8.903, 20.461], [8.432, 7.297, 22.672], [3.21, 1.899, 20.838], [8.884, 6.641, 18.585], [6.408, 9.512, 15.335], [6.589, 6.714, 20.797], [5.188, 1.548, 18.752], [6.6, 10.476, 19.041], [6.683, 0.932, 22.962], [9.529, 1.619, 16.43], [4.348, 4.367, 19.406], [10.182, 10.061, 24.429], [1.434, 8.768, 24.059], [4.933, 10.019, 22.478], [1.434, 2.049, 22.672], [8.38, 7.776, 20.236], [1.351, 2.65, 20.49], [4.934, 4.77, 22.477], [6.684, 2.368, 24.489], [6.684, 10.059, 24.434], [4.934, 8.765, 24.061], [8.231, 9.059, 18.474], [8.433, 2.048, 22.671], [3.183, 0.932, 22.963], [5.082, 2.775, 20.269], [1.433, 7.298, 22.67], [9.22, 7.941, 16.947], [10.182, 6.183, 22.963], [4.934, 3.517, 24.061], [7.294, 0.367, 14.181], [3.262, 0.126, 17.893], [4.594, 6.399, 11.766], [7.241, 6.215, 13.938], [1.866, 9.52, 19.409], [1.658, 4.361, 19.55], [10.256, 10.509, 19.005], [9.948, 3.721, 20.494], [2.518, 4.024, 16.971], [10.274, 9.534, 16.282], [8.173, 4.63, 15.362], [1.341, 6.83, 13.64], [9.75, 5.646, 13.573], [1.276, 3.169, 12.582], [2.777, 8.0, 12.23], [9.944, 0.541, 14.028], [3.94, 4.003, 14.888], [7.4, 2.942, 17.037], [2.912, 6.523, 15.048], [6.196, 10.424, 16.988]]}, "run_times": ["melt and quench of 2 cells with the learned potential PET-MAD, 64 runs (164 atoms): 2,328 to 7,603 s each on 4 vCPUs (AMD EPYC, Intel Xeon).", "r²SCAN relaxation, 128 runs (164 atoms): 131 to 1,027 s each on 16 vCPUs (AMD EPYC, Intel Xeon).", "HSE06 single point, 4 runs (164 atoms): 417 to 1,067 s each on 16 vCPUs (AMD EPYC, Intel Xeon)."]}